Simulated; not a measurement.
{"formula": "RhCuSn4", "space_group": "I4/mcm", "property": "Bader charges", "method": {"name": "r²SCAN, with Bader's analysis of the density", "program": "our DFT code", "known_error": "In our tests on over 100 crystals, our DFT code's and VASP's mean charges of an element differed by 0.01 e in the median, and by about 0.3 e at most, in perchlorates, where our DFT code's match a calculation with all the electrons."}, "notes": ["A Bader charge is not an oxidation state: in a salt it's usually smaller, and in an alloy it also counts how the atoms share the space.", "Our own script averages the atoms' charges, and gives any maximum of the density on a bond between two like atoms of a non-metal or metalloid to those atoms.", "Electrons between the atoms, as in an electride, count as an atom's unless the density has a maximum there.", "The values leave out spin–orbit coupling.", "The remaining notes are on the crystal's structure and ground state.", "r²SCAN puts grey tin, the reference for Sn, about 0.1 eV per atom too far below white tin, the metal (against the real difference in Mehl et al., arXiv:2010.07168). So a metal's formation energy can be about 0.1 eV too high for each Sn atom, as our fit to measured intermetallics also finds, with a wide scatter. That changes its energy above the hull only where elemental Sn is a competing phase."], "values": {"mean_charges_e": {"Rh": -0.87, "Cu": -0.02, "Sn": 0.22}, "mean_basin_volumes_Å3": {"Rh": 19.0, "Cu": 14.5, "Sn": 22.2}}, "structure": {"cell": {"a": 6.607, "c": 11.2}, "sites": [["Rh", "4a", 0, 0, 0.25], ["Cu", "4c", 0, 0, 0], ["Sn", "16l", 0.1596, 0.6596, 0.133]], "relaxed_in": "r²SCAN", "starting_structure": "a calculated one from the Alexandria database"}, "ground_state": {"method": "r²SCAN", "program": "our DFT code", "energy_above_hull_meV_per_atom": 79, "magnetic_order": "none"}, "run_times": {"this_property": ["Our DFT code, r²SCAN single point with Bader charges (12 atoms, 432 k-points): 83 s on 4 vCPUs (Intel Xeon)."]}}